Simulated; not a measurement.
{"property": "adsorption energy", "adsorbate": "SO2", "adsorbate_name": "sulfur dioxide", "adsorbate_formula": "O2S", "surface": "bare Cu(111)", "series": ["Adsorption of SO2 on the close-packed faces of bare metals, changing the metal", "Adsorption of SO2 on the metals, nitrides and oxides that meet in selective deposition, changing the surface"], "definition": "The energy of the slab with one adsorbate, less those of the relaxed clean slab and the free adsorbate, so that a negative one means binding. It has no zero-point, thermal or spin–orbit term.", "method": "Plane-wave PAW DFT, with a dipole correction and Gaussian smearing of 0.2 eV, extrapolated to none. r²SCAN+rVV10 relaxed the slabs at a cutoff of 570 eV with a shifted 2×2 mesh, and their energies are single points with a shifted 4×4 mesh. rev-vdW-DF2 and vdW-DF2 each relaxed the lowest structure and its references again, with no search of its own (so a looser form may be lower in it) and with the slab scaled to its own lattice, at 510 eV (570 for vdW-DF2). The free adsorbate is in a box, at Γ with 0.01 eV of smearing. The DFT code's cutoffs are the middle of a smooth edge, and its single points have its search for lower electronic states. The slab's runs have no spin.", "slab": "The slab was cut from the bulk crystal, with 4 atomic layers. The lowest 2 are held at the bulk's places. Its cell has 64 Cu, and one adsorbate on one side, which is 1.14 per nm².", "search": "The learned potential PET-MAD with D3 and another learned potential proposed poses from 208 starts and 24 further moves. DFT took a few steps in 10 trials, and went on to relax 3. The search was for the whole molecule, and didn't look for its reactions, whose products may lie much lower. Starts were put in contact, so a barrier may lie between the gas and a structure here.", "known_errors": "Against 16 measured energies of NH₃ and small organic molecules on Cu, Ag, Au and Pt, r²SCAN+rVV10 failed our check. It missed them by 0.22 eV on average (31% of their mean), always binding too strongly, and changes between like cases by 0.22 eV (42%). The other methods' errors in the energies were 11% in rev-vdW-DF2, 34% in vdW-DF2 and 55% in RPBE (4 cases). Against the RPA on its own structures, on Cu, Ru, Mo and TiN, r²SCAN+rVV10 bound molecules more strongly by 0.42 eV on average (44%, in 38 cases), and atoms and radicals by 0.45 eV (12%, in 17). rev-vdW-DF2 did so by 21% and 13%. In 70 random cases, two searches that were at least as thorough as this one differed by over 0.05 eV in five (by up to 1.2 eV, or about 50%), and in a sixth only one of them found a minimum with the molecule whole. So a lower structure is missed in a few per cent or more. In 25 cases, 1.3 to 2 times the area moved the energy by 0.02 eV on average (1%), and 0.19 at most. On ten metallic faces two more held layers moved CO's and O's energies by 0.06 eV on average (2%), and by 0.13 at most.", "adsorption_energy_eV": {"r²SCAN+rVV10": -1.13, "rev-vdW-DF2": -0.81, "vdW-DF2": -0.51}, "agreement": "The 3 functionals agree on the sign. They span 0.62 eV, or 55% of r²SCAN+rVV10's value.", "log10_of_the_desorption_rate_per_s": {"about": "Only an estimate, which takes the binding energy for the barrier. Its prefactor of 1e16 per second is assumed, and could be off by two or three powers of ten. Each 0.1 eV of error in the energy is about another, and r²SCAN+rVV10 mostly binds too strongly, so the true rate is probably higher, and may lie outside the range. A reaction may come first.", "150 °C": {"r²SCAN+rVV10": 3, "range_over_the_functionals": [3, 10]}, "300 °C": {"r²SCAN+rVV10": 6, "range_over_the_functionals": [6, 12]}}, "in_r²SCAN+rVV10": {"geometry": {"about": "A bond here is a distance within 0.4 Å of the sum of two covalent radii, or 0.3 Å with H.", "binding": "Its S is bonded to 1 Cu of the surface; 1 of its O is bonded to 1 Cu of the surface; 1 of its O is bonded to 2 Cu of the surface.", "bonds_to_the_surface": {"adsorbate S (which had bonds to 2 O) to surface Cu": {"ang": [2.25], "bond_index_ICOBI": [0.32]}, "adsorbate O (which had bonds to 1 S) to surface Cu": {"ang": [2.02, 2.04, 2.33], "bond_index_ICOBI": [0.19, 0.18, 0.09]}}, "height_of_its_lowest_O_over_the_outermost_Cu_ang": 1.77, "its_most_changed_bonds_free_and_adsorbed_ang": {"S–O": [[1.437, 1.565], [1.437, 1.532]]}, "angles_free_and_adsorbed_deg": {"at its bonded S": [[119.1], [108.5]]}, "largest_move_in_the_slab_but_for_H_ang": {"Cu": 0.12}, "shortest_distance_to_its_periodic_images_ang": 7.65}, "parts_of_the_energy_eV": {"straining_the_slab": 0.14, "straining_the_adsorbate": 0.75, "joining_the_two_in_those_shapes": -2.02}, "rVV10's_term_within_the_whole_eV": -0.3, "bader_charges_e": {"net_on_the_adsorbate's_atoms": -0.81, "at_its_closest_bonds_before_and_after": {"adsorbate S (which had bonds to 2 O)": [2.46, 1.65], "adsorbate O (which had bonds to 1 S)": [-1.23, -1.24], "surface Cu": [-0.03, 0.05]}}, "dipole_of_the_free_adsorbate_debye": 1.56, "work_function_clean_and_covered_eV": [4.93, 5.09], "d_band_centre_of_the_clean_site_from_the_fermi_level_eV": {"Cu": -2.61}, "vibrations": {"about": "Harmonic and unscaled. The slab is fixed but for atoms bonded to the adsorbate (unless 6.5 or more times as heavy as their partner), so some modes are partly the slab's. The zero-point change is with all of it fixed. The adsorbed list has only modes with over 12% of their kinetic energy on the adsorbate. Modes against the surface are rough, and those under 100 cm⁻¹ aren't listed.", "free_per_cm": [1369, 1166, 519], "adsorbed_per_cm": [928, 769, 438, 328, 296, 289, 197, 167, 129, 122], "change_of_zero_point_energy_on_adsorption_eV": 0.01}, "other_relaxed_structures": [{"binding": "Its S is bonded to 1 Cu of the surface; 2 of its O are each bonded to 1 Cu of the surface.", "closest_bonds": ["adsorbate S (which had bonds to 2 O) to surface Cu, 2.29 Å", "adsorbate O (which had bonds to 1 S) to surface Cu, 2.01 Å"], "energy_from_the_same_zero_eV": -1.12}], "structure": {"about": "In Å, from the slab's nearest atom, with z along the outward normal.", "cell_ang": [[10.07, 0.0, 0.0], [-5.035, 8.721, 0.0], [0.0, 0.0, 23.0]], "adsorbate": ["O -0.38 0.45 1.93", "S -1.42 1.57 2.00", "O -2.82 0.96 1.67"], "nearest_atoms_of_the_slab": ["Cu 0.00 0.00 0.00", "Cu -2.61 -0.04 -0.10", "Cu -1.22 2.32 -0.11", "Cu -3.80 2.21 -0.05", "Cu -5.10 0.00 -0.14", "Cu 1.28 2.24 -0.14", "Cu -1.28 -2.18 -0.12", "Cu 2.51 0.02 -0.12", "Cu 1.25 -2.16 -0.12", "Cu -2.54 4.42 -0.12", "Cu -3.81 -2.18 -0.13", "Cu 0.00 4.42 -0.12"]}}, "as_the_other_functionals_relaxed_it": {"rev-vdW-DF2": {"lattice_longer_by_percent": 1.3, "binding": "Its S is bonded to 1 Cu of the surface; 2 of its O are each bonded to 1 Cu of the surface.", "bond_from_its_S_to_Cu_ang": 2.32}, "vdW-DF2": {"lattice_longer_by_percent": 5.4, "binding": "Its S is bonded to 1 Cu of the surface; 2 of its O are each bonded to 1 Cu of the surface.", "bond_from_its_S_to_Cu_ang": 2.46}}, "orbital_levels_from_the_vacuum_eV": {"about": "An empty level within 1.2 eV of the vacuum is left out.", "r²SCAN+rVV10": {"free_adsorbate": {"highest_filled": -8.32, "lowest_empty": -4.34}}}, "runs_below": "They are those on the slab with its adsorbate, and any that ran out of memory. The references' had like inputs, and are left out with their warnings. The first steps were stopped after six on purpose, which the DFT code can call a failure.", "run_times": ["relaxations with a learned potential, and not DFT (67 atoms): 12 s on one shared H100.", "search for poses with the learned potential PET-MAD-S 1.6.0 and D3 (67 atoms): 527 s on 16 vCPUs (AMD EPYC).", "r²SCAN+rVV10 first steps from several poses in the DFT code, 3 runs (67 atoms): 292 to 545 s each on 8 vCPUs (AMD EPYC).", "r²SCAN+rVV10 relaxation (67 atoms): 74 s on 8 vCPUs (AMD EPYC).", "r²SCAN+rVV10 forces at displaced structures, for vibrations, in the DFT code, 2 runs (67 atoms): 1,905 to 2,881 s each on 8 vCPUs (AMD EPYC).", "r²SCAN+rVV10 single point, 4 runs (67 atoms): 361 to 883 s each on 8 vCPUs (AMD EPYC).", "rev-vdW-DF2 relaxation (67 atoms): 162 s on 8 vCPUs (AMD EPYC).", "rev-vdW-DF2 single point (67 atoms): 126 s on 8 vCPUs (AMD EPYC).", "vdW-DF2 relaxation (67 atoms): 208 s on 8 vCPUs (AMD EPYC).", "vdW-DF2 single point (67 atoms): 140 s on 16 vCPUs (Intel Xeon)."]}